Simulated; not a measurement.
{"material": "amorphous SiO₂/largely crystalline HfO₂ with an oxide layer of 75% La and 25% Sm", "family": "dipole layers between amorphous silica and largely crystalline hafnia", "design": {"dopant": "La", "codopant": "Sm", "share": 25}, "added_cations_1e14_per_cm2": {"La": 5.44, "Sm": 1.81}, "method": "Learned potentials made this structure. NEP89 quenched the two films, and PET-MAD relaxed them, and then, with every mass set to 25 u, melted the middle of the stack at 5000 K, held it at 3200 K for 4.5 ps, cooled it to 1400 K in 9 ps and then to 100 K, and relaxed it. r²SCAN in our DFT code at 500 eV (PAW, Γ point, dipole correction) then relaxed it for up to 12 steps, towards 0.12 eV/Å. Atoms tagged 0 stayed where the potentials put them, and those tagged 2 moved as one body. The undoped stacks' and crystalline oxides' values were calculated beforehand in our DFT code, with the same PAW files. A threshold shift is the vacuum step of a blank, which is the same stack with a layer of HfO₂, less this stack's. The learned potential is poor for open 4f shells, so it melted Y in place of Sm, and only the DFT relaxation tells the two apart. There Sm is trivalent, with its 4f electrons held in the core, so their levels are left out of the gap.", "check_against_measurements": "This method missed its check: for six elements, differences between mean shifts were 0.32 V off, where 0.25 was allowed and predicting no change gives 0.44. That supports a large change's direction, and not its size. The other quantities are unchecked. No measured shift was compared for Sm.", "limits": "There is no silicon channel, gate metal or fixed charge, and the layer was put at the interface by hand. The potentials have no explicit long-range electrostatics. PET-MAD's energies favour large dipoles more than r²SCAN's do, so it probably exaggerates differences between layers. The slab's free faces can set its gap. The melt's height is fixed by an assumed volume for each oxide, which the added thickness mostly repeats.", "note": "This is one small glass. Its step scatters from glass to glass by 0.6 to 1.2 V, depending on the layer, so only the mean of many is a prediction. A state's shares are as our DFT code divides it among the atoms, and another division would give other shares.", "caution": "Some of these results are doubtful; see the notes after them.", "zero_of_the_shifts": "The blank only adds HfO₂ to HfO₂, which should shift nothing, yet its vacuum step lies 0.26 ± 0.05 V from that of the stack with no layer, for an unknown cause. So the zero of these shifts is unsure by about that much, and those from the blank were mostly more negative than the measured ones.", "threshold_shift_of_all_cells_V": {"mean": -0.629, "standard_error": 0.072, "cells": 127, "mean_from_the_stack_with_no_layer": -0.373}, "r2SCAN": {"vacuum_step_hafnia_less_silica_eV": -1.525, "slab_gap_eV": 4.137, "highest_filled_state_shares": {"O": 0.94, "Si": 0.0, "Hf": 0.04, "La": 0.01, "Sm": 0.01}, "lowest_empty_state_shares": {"O": 0.39, "Si": 0.0, "Hf": 0.6, "La": 0.01, "Sm": 0.0}, "threshold_shift_V": 0.063, "largest_force_left_eV_per_angstrom": 0.486, "dopants": {"La": {"effective_coordination_number": 4.72, "oxygen_bond_angstrom": 2.388, "share_of_its_oxygens_on_Si": 0.36, "share_of_its_oxygens_on_Hf": 0.64}, "Sm": {"effective_coordination_number": 5.59, "oxygen_bond_angstrom": 2.313, "share_of_its_oxygens_on_Si": 0.27, "share_of_its_oxygens_on_Hf": 0.73}}, "Si_O_Si_bridges": 42, "oxygens_on_one_Si": 12, "O_O_bonds": 0}, "structure_from_the_learned_potentials": {"cell_angstrom": [10.5, 10.5, 30.0], "elements": "O Si O O O O O O O O O O O Si Si Si O O Si Si O O O O Si Si O Si Si O Si O Si O O O O Si O Si Si O O O Si O O O O O Si O O O O O O O Si O Si O Si O O Si Si Si Si O O O Hf O O Hf Hf O O O O O O O O O O O O Hf O O O Hf O Hf O O O O O O Hf O Hf O O Hf Hf Hf O O Hf O O O Hf Hf O O O O Hf O Hf Hf O Hf O Hf O Hf O O Hf Hf O O O Hf O O O Hf O La O O O Sm La Sm O O O O La O O La O O La La", "tags": "01100111000100001100110111110001100100111000001010010110000111100011001111121122222111212221111211212221112211212222112211212122112221122211121211111111111111111111", "positions_angstrom": [[9.02, 7.674, 6.338], [6.967, 0.272, 11.891], [2.786, 4.644, 9.782], [6.569, 7.898, 8.948], [5.704, 0.952, 7.99], [0.891, 5.529, 16.846], [3.92, 5.636, 12.862], [1.995, 9.993, 10.573], [7.184, 9.766, 6.4], [5.627, 4.313, 5.772], [6.888, 3.154, 7.657], [1.307, 3.482, 11.539], [9.786, 10.264, 6.298], [10.114, 6.482, 6.676], [3.222, 9.884, 6.618], [6.782, 3.162, 6.028], [4.913, 3.938, 15.086], [1.568, 0.91, 12.788], [4.653, 4.762, 7.038], [9.652, 3.538, 6.312], [5.77, 5.986, 10.745], [3.443, 7.117, 10.762], [3.261, 10.345, 8.17], [5.852, 2.964, 9.989], [4.583, 6.574, 11.763], [2.353, 6.222, 10.003], [1.022, 6.116, 10.932], [6.234, 3.398, 14.322], [9.175, 4.836, 8.934], [6.327, 1.685, 5.538], [5.993, 0.391, 6.466], [7.33, 10.003, 10.54], [0.228, 8.788, 14.278], [0.166, 2.249, 6.171], [3.303, 5.57, 6.613], [7.547, 4.196, 14.776], [5.41, 5.811, 8.004], [2.508, 6.942, 7.03], [3.682, 9.782, 12.641], [5.371, 2.682, 11.506], [7.85, 8.674, 9.719], [2.224, 7.022, 8.623], [3.272, 8.268, 6.538], [9.987, 6.098, 8.268], [8.67, 9.215, 6.828], [1.891, 0.118, 5.997], [8.447, 7.687, 10.839], [4.352, 3.371, 7.874], [8.155, 1.11, 12.62], [10.084, 5.055, 5.866], [0.534, 0.724, 6.7], [10.081, 4.827, 12.876], [1.067, 7.062, 6.319], [2.574, 1.915, 9.691], [3.82, 3.05, 11.672], [8.748, 9.251, 8.45], [8.274, 3.358, 5.457], [9.363, 3.619, 7.896], [5.638, 2.512, 8.463], [1.074, 8.887, 15.673], [4.968, 9.105, 13.382], [1.256, 3.402, 15.244], [2.631, 3.232, 10.602], [4.597, 10.316, 5.898], [0.81, 0.624, 8.33], [6.348, 6.304, 9.203], [2.114, 10.013, 12.236], [0.289, 4.776, 11.458], [2.168, 0.381, 9.22], [7.698, 5.417, 9.198], [6.454, 9.897, 13.222], [9.676, 4.35, 10.367], [5.222, 6.476, 17.77], [7.022, 6.43, 17.013], [0.271, 8.583, 20.901], [2.053, 0.78, 24.111], [8.136, 7.615, 15.884], [7.322, 8.686, 20.838], [3.802, 7.179, 24.542], [3.802, 9.986, 24.483], [7.3, 9.988, 24.491], [7.304, 1.929, 24.541], [3.802, 4.736, 24.488], [2.374, 6.201, 19.461], [7.369, 3.444, 20.78], [9.316, 3.844, 18.313], [9.042, 4.783, 22.535], [7.71, 1.306, 18.007], [9.051, 7.504, 22.727], [9.051, 0.782, 24.113], [5.551, 10.031, 22.529], [3.961, 3.862, 20.822], [9.734, 7.494, 14.47], [1.959, 9.56, 20.3], [2.472, 0.862, 19.839], [2.052, 6.031, 24.115], [5.162, 6.711, 19.851], [5.643, 4.615, 18.491], [9.041, 10.032, 22.529], [1.049, 1.571, 17.387], [7.3, 4.738, 24.496], [5.551, 4.782, 22.534], [5.553, 0.781, 24.115], [1.221, 8.804, 12.964], [5.847, 4.926, 20.422], [9.17, 1.787, 15.592], [3.802, 1.927, 24.541], [0.303, 3.367, 23.015], [5.441, 8.75, 20.08], [2.149, 4.509, 20.334], [2.05, 4.778, 22.533], [1.727, 8.76, 18.43], [3.804, 8.616, 23.012], [2.053, 2.252, 22.723], [5.552, 7.504, 22.73], [2.05, 10.027, 22.528], [0.521, 3.524, 17.122], [9.112, 4.571, 20.23], [0.3, 9.986, 24.481], [0.303, 7.179, 24.541], [2.073, 3.619, 18.473], [0.336, 3.633, 20.879], [0.303, 8.616, 23.011], [3.636, 6.566, 16.579], [7.302, 3.372, 23.018], [9.046, 7.947, 19.945], [7.304, 7.18, 24.543], [3.803, 3.368, 23.015], [9.21, 9.919, 19.367], [7.96, 0.539, 14.616], [0.304, 1.927, 24.54], [9.051, 6.033, 24.118], [5.554, 2.254, 22.729], [7.72, 6.039, 20.218], [0.914, 6.862, 18.255], [5.553, 6.032, 24.119], [9.052, 2.256, 22.727], [0.301, 4.737, 24.486], [10.28, 6.192, 19.815], [3.046, 1.745, 18.179], [5.19, 8.536, 18.04], [2.052, 7.501, 22.725], [4.953, 2.196, 17.816], [7.302, 8.621, 23.015], [5.617, 1.109, 11.632], [7.133, 3.38, 17.115], [9.769, 10.105, 14.266], [6.413, 1.84, 14.968], [3.646, 8.753, 20.897], [5.786, 0.236, 17.332], [2.984, 5.044, 14.846], [3.113, 8.77, 16.407], [6.183, 3.461, 12.667], [3.545, 0.191, 17.081], [7.67, 9.596, 16.082], [5.339, 7.814, 12.463], [0.072, 2.309, 13.61], [5.776, 0.105, 19.541], [4.678, 8.971, 14.934], [8.078, 6.271, 12.661], [7.119, 7.178, 14.364], [9.493, 7.786, 17.895], [9.953, 10.426, 17.258], [7.759, 0.866, 20.306]]}, "structure_after_r2SCAN": {"cell_angstrom": [10.5, 10.5, 30.0], "elements": "O Si O O O O O O O O O O O Si Si Si O O Si Si O O O O Si Si O Si Si O Si O Si O O O O Si O Si Si O O O Si O O O O O Si O O O O O O O Si O Si O Si O O Si Si Si Si O O O Hf O O Hf Hf O O O O O O O O O O O O Hf O O O Hf O Hf O O O O O O Hf O Hf O O Hf Hf Hf O O Hf O O O Hf Hf O O O O Hf O Hf Hf O Hf O Hf O Hf O O Hf Hf O O O Hf O O O Hf O La O O O Sm La Sm O O O O La O O La O O La La", "tags": "01100111000100001100110111110001100100111000001010010110000111100011001111121122222111212221111211212221112211212222112211212122112221122211121211111111111111111111", "positions_angstrom": [[9.02, 7.674, 6.338], [7.098, 0.348, 11.726], [2.885, 4.686, 9.779], [6.569, 7.898, 8.948], [5.704, 0.952, 7.99], [1.379, 5.712, 16.825], [3.945, 5.573, 12.783], [2.081, 9.998, 10.574], [7.184, 9.766, 6.4], [5.627, 4.313, 5.772], [6.888, 3.154, 7.657], [1.348, 3.502, 11.452], [9.786, 10.264, 6.298], [10.114, 6.482, 6.676], [3.222, 9.884, 6.618], [6.782, 3.162, 6.028], [5.246, 3.899, 15.066], [1.909, 0.917, 12.816], [4.653, 4.762, 7.038], [9.652, 3.538, 6.312], [5.791, 5.972, 10.739], [3.508, 7.17, 10.763], [3.261, 10.345, 8.17], [5.889, 2.994, 9.966], [4.625, 6.57, 11.758], [2.418, 6.252, 10.009], [1.085, 6.14, 10.924], [6.486, 3.29, 14.224], [9.175, 4.836, 8.934], [6.327, 1.685, 5.538], [5.993, 0.391, 6.466], [7.344, 10.068, 10.375], [0.481, 8.886, 14.134], [0.166, 2.249, 6.171], [3.303, 5.57, 6.613], [7.814, 4.114, 14.595], [5.41, 5.811, 8.004], [2.508, 6.942, 7.03], [3.985, 9.759, 12.485], [5.427, 2.7, 11.478], [7.851, 8.671, 9.695], [2.224, 7.022, 8.623], [3.272, 8.268, 6.538], [9.987, 6.098, 8.268], [8.67, 9.215, 6.828], [1.891, 0.118, 5.997], [8.424, 7.686, 10.82], [4.352, 3.371, 7.874], [8.287, 1.208, 12.395], [10.084, 5.055, 5.866], [0.534, 0.724, 6.7], [10.137, 4.839, 12.846], [1.067, 7.062, 6.319], [2.596, 1.929, 9.655], [3.87, 3.032, 11.637], [8.748, 9.251, 8.45], [8.274, 3.358, 5.457], [9.363, 3.619, 7.896], [5.638, 2.512, 8.463], [1.172, 9.437, 15.499], [5.248, 9.134, 13.291], [1.489, 3.571, 15.177], [2.696, 3.253, 10.554], [4.597, 10.316, 5.898], [0.81, 0.624, 8.33], [6.348, 6.304, 9.203], [2.397, 10.026, 12.203], [0.338, 4.805, 11.433], [2.168, 0.381, 9.22], [7.698, 5.417, 9.198], [6.724, 9.84, 13.001], [9.692, 4.392, 10.371], [5.707, 6.556, 17.584], [7.509, 6.274, 16.819], [0.721, 8.711, 20.758], [2.477, 0.905, 23.965], [8.623, 7.605, 15.815], [7.693, 8.824, 20.715], [4.226, 7.304, 24.397], [4.226, 10.111, 24.338], [7.724, 10.113, 24.345], [7.727, 2.054, 24.396], [4.226, 4.862, 24.343], [2.7, 6.292, 19.456], [7.768, 3.552, 20.643], [9.713, 3.99, 18.181], [9.466, 4.908, 22.389], [8.102, 1.411, 17.871], [9.475, 7.63, 22.581], [9.475, 0.908, 23.968], [5.974, 10.156, 22.384], [4.385, 3.936, 20.709], [10.263, 7.506, 14.591], [2.391, 9.708, 20.174], [2.842, 1.034, 19.76], [2.476, 6.156, 23.97], [5.474, 6.785, 19.662], [6.009, 4.683, 18.358], [9.465, 10.157, 22.383], [1.433, 1.744, 17.269], [7.724, 4.864, 24.351], [5.975, 4.908, 22.388], [5.977, 0.906, 23.969], [1.647, 8.76, 12.982], [6.227, 5.05, 20.277], [9.492, 1.601, 15.292], [4.226, 2.052, 24.395], [0.727, 3.492, 22.869], [5.865, 8.81, 19.888], [2.572, 4.561, 20.23], [2.474, 4.904, 22.387], [2.126, 8.841, 18.312], [4.228, 8.742, 22.866], [2.477, 2.377, 22.578], [5.976, 7.629, 22.584], [2.473, 10.152, 22.382], [0.946, 3.707, 17.102], [9.484, 4.707, 20.114], [0.724, 10.112, 24.335], [0.727, 7.304, 24.395], [2.561, 3.749, 18.342], [0.732, 3.756, 20.728], [0.727, 8.741, 22.865], [4.111, 6.71, 16.423], [7.726, 3.497, 22.872], [9.437, 8.14, 19.874], [7.728, 7.306, 24.398], [4.227, 3.493, 22.869], [9.596, 10.102, 19.356], [8.268, 0.395, 14.323], [0.728, 2.053, 24.394], [9.475, 6.158, 23.972], [5.978, 2.38, 22.583], [8.05, 6.144, 20.107], [1.275, 6.996, 18.274], [5.977, 6.157, 23.973], [9.476, 2.381, 22.581], [0.725, 4.862, 24.34], [10.591, 6.354, 19.781], [3.419, 1.808, 18.047], [5.964, 8.54, 17.876], [2.476, 7.626, 22.58], [5.281, 2.28, 17.559], [7.726, 8.746, 22.869], [5.698, 1.139, 11.623], [7.459, 3.504, 16.968], [9.88, 9.931, 13.631], [6.698, 1.736, 14.812], [4.072, 8.879, 20.734], [6.158, 0.263, 17.004], [3.329, 5.06, 14.883], [3.242, 8.876, 16.133], [6.286, 3.498, 12.592], [3.878, 0.135, 17.109], [8.156, 9.59, 15.92], [5.457, 7.676, 12.596], [0.356, 2.371, 13.552], [6.062, 0.185, 19.354], [5.052, 9.222, 14.865], [8.017, 6.112, 12.533], [7.563, 7.277, 14.273], [9.842, 7.933, 17.84], [10.201, 10.628, 17.198], [7.995, 1.0, 20.168]]}, "notes_on_the_results": {"known_limit": "Where our DFT code holds a lanthanide's 4f shell in the core, it uses pslibrary's PAW files with an added f projector. That projector was set by agreement with VASP, so a repeat in VASP isn't wholly independent. "}, "run_times": ["melt and quench of 2 cells with the learned potential PET-MAD, 64 runs (164 atoms): 2,258 to 6,462 s each on 4 vCPUs (AMD EPYC, Intel Xeon).", "r²SCAN relaxation in our DFT code, 128 runs (164 atoms): 135 to 974 s each on 16 vCPUs (AMD EPYC, Intel Xeon).", "HSE06 single point in our DFT code, 4 runs (164 atoms): 419 to 680 s each on 16 vCPUs (AMD EPYC, Intel Xeon)."]}